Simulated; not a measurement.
{"formula": "La3Ni2P2N3", "space_group": "I4/mmm", "property": "surface energy and work function", "of": {"face": "(0 0 1)", "terminations": ["N, with La at 0.17 Å beneath it as cut", "LaN, with N at 2.46 Å beneath it as cut"]}, "method": {"name": "r²SCAN on a slab", "program": "dft", "known_error": "In our r²SCAN tests, work functions were 0.2 eV too low on average and up to 0.7 (37 faces of 16 crystals), and five elements' mean surface energies within 21% of measurement; compounds' are untested."}, "notes": ["The surface stress is rough: in our test on one face of a metal, it went from 0.8 to 1.9 N/m with the mesh and the thickness.", "The slab's two sides differ, so its energy and stress are their means, and any pair of numbers is in the order of the terminations.", "The slab is bare and stoichiometric. A learned potential (PET-OMat) chose its cut and starting positions, from which r²SCAN relaxed it, with its middle held. A reconstruction may have been missed, and no other thickness was tried."], "structure": {"cell": {"a": 3.803, "c": 21.396}, "sites": [["La", "2a", 0, 0, 0], ["La", "4e", 0, 0, 0.3766], ["Ni", "4d", 0, 0.5, 0.25], ["P", "4e", 0, 0, 0.1951], ["N", "2b", 0, 0, 0.5], ["N", "4e", 0, 0, 0.1152]], "relaxed_in": "r²SCAN", "starting_structure": "a guess, made by putting other elements into another crystal's structure, and relaxing or resizing it with learned potentials", "slab": {"atoms": 10, "thickness_A": 10.7, "surface_cell": {"a": 3.8, "b": 3.8, "gamma": 90.0}}}, "values": {"mean_surface_energy_J_per_m2": 0.89, "work_function_eV": [1.97, 1.8], "mean_tensile_surface_stress_averaged_over_directions_N_per_m": 2.3, "outer_atoms_move_out_from_slab_middle_A": [{"N": 0.0}, {"La": -0.06, "N": -0.21}]}, "ground_state": {"method": "r²SCAN", "program": "dft", "energy_above_hull_meV_per_atom": 0, "magnetic_order": "none"}, "notes_on_the_results": {"notes": ["The cut breaks 27.7 La–La (3.77 Å) and 13.8 La–N (2.47 to 2.64 Å) bonds per nm², for the two new faces together."]}, "run_times": {"this_property": ["The learned potential PET-OMat, first guess at the structure, which DFT may not use (10 atoms): 7 s on 4 vCPUs (Intel Xeon).", "The learned potential PET-OMat, screening and relaxations of candidate slabs, 3 runs (at most 112 atoms): from 52 s (1 face) to 5.3 min (14 faces) on 16 vCPUs, summing to 7.5 min.", "r²SCAN relaxation in a fixed cell (10 atoms, 100 k-points, cell with vacuum, 5 steps): 26 s on 4 vCPUs (AMD EPYC).", "r²SCAN relaxation in a fixed cell, 5 runs (cell with vacuum): from 1.8 min (30 atoms, 40 k-points, 6 steps) to 4.4 min (60 atoms, 20 k-points, 9 steps) on 16 vCPUs, summing to 12 min.", "r²SCAN single point (10 atoms, 225 k-points, cell with vacuum): 23 s on 4 vCPUs (AMD EPYC).", "r²SCAN single point, 10 runs: from 31 s (10 atoms, 1,575 k-points) to 2.8 min (80 atoms, 40 k-points, cell with vacuum) on 16 vCPUs (AMD EPYC), summing to 15 min.", "Together these used 9.2 vCPU-hours.", "These runs were for 6 cuts of its faces together."]}}